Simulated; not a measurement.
{"material": "amorphous HfSiO₄", "defect": "Y in place of Hf", "method": "These results are calculated by density functional theory, in the hybrid HSE06 unless a key names another functional. The film is modelled by 6 periodic cells, with no surface, which were chosen from 8 for a low energy, a wide gap and few dangling bonds. First the learned potential PET-MAD-S 1.6 quenched them from the melt at about 70 K/ps, with springs to keep hot anions from pairing. r²SCAN then aged each by keeping whichever of over 100 local disturbances lowered it, and r²SCAN+rVV10 relaxed it to zero stress. Plain r²SCAN then relaxed its atoms once more. Each site is a random Hf atom of a cell. The film only relaxes about the defect, and isn't melted or annealed with it, so an impurity that was there during growth may be bonded otherwise. Our plane-wave PAW DFT code relaxed each charge at fixed volume and spin, first in r²SCAN (500 eV) from distorted starts and from the neighbouring charges' structures, and then in HSE06 (450 eV) from the best of those, at Γ. Spin–orbit coupling and zero-point motion are left out. Charged cells have Kumagai and Oba's correction, and vertical levels that of Gake et al., both in our own code, with the film's dielectric constants from perturbation theory in r²SCAN, at Γ in one to three of its cells.", "known_error": "In our tests, mostly on vacancies, H and main-group guests in oxides and nitrides, a site's thermodynamic level in HSE06 moved by 0.05 eV in VASP at the same structures (root mean square), by 0.2 in a cell four times as large, and by 0.2 with 60% more starts, which moved a mean of six sites by 0.1. Most hardly moved, and a few by 1 eV or more. Those starts moved HSE06's vertical levels by 0.4 eV, and formation energies in both HSE06 and r²SCAN by 0.2, apart from two sites in Si₃N₄. Where we compared them, HSE06's gaps of such cells lay from about 1.5 eV under measured ones (SiO₂ and AlN) to about 1 over (Nb₂O₅), so whether a level near an edge is in a real film's gap isn't settled.", "check_against_measurements": "In HSE06, eleven vertical levels in amorphous oxides were 0.9 eV from measured absorption, photoemission and detrapping energies (root mean square), which misses our bar of 0.6, though an absorption also has the attraction that these leave out. The error in a change was 1.2 eV, against 2.1 for predicting none. HSE06's thermodynamic levels in two silicate glasses failed against redox potentials in melts: under 80% of pairs were in order, and changes were worse than predicting none. A melt compensates each charge and these cells don't, and the errors follow the defect's charge, by about 1 eV for each unit.", "definitions": "A level is the Fermi level at which two relaxed charges are equal in energy, whatever barrier lies between them. A vertical level keeps the atoms of its first charge, and has no attraction between electron and hole. Each method's edges are its own highest filled and lowest empty levels of the same cell with nothing added. They can be tail states, and they and the film's own traps can lie on the miscoordinated atoms that a fast quench leaves. U is the level at which a charge gains an electron less that at which it loses one. It is given only at sites where every carrier is on or beside the defect, and the spin on the Y changes in both steps with no bond between anions made or broken, so its mean needn't be the difference of the mean levels. A carrier counts as spread if under about half of it lies in a sphere of 15 atoms' volume. So small a cell can't hold a shallow, hydrogen-like state. A state with no unpaired electron is spin-restricted. Each method has its own state of each charge, which is the lowest that it found, except that one with a spread carrier has to be 0.7 eV lower to count, and one with a carrier trapped elsewhere 0.5 eV. Charges that weren't tried can be lower, as the film itself can trap further carriers. A bond is any contact within 0.45 Å of the covalent radii's sum that no third atom bridges at over 80°. Formation energies have the Fermi level at the method's own valence edge, and exchange atoms with hcp Y and hcp Hf. They leave out what the glass itself gained, where undoing the defect shows a gain. If the Y held all the change, its formal valence would be the charge plus 4. An atom's spin or share is that in its Voronoi cell.", "charges_tried": ["0", "−1"], "site": "6 of 6", "place_angstrom": [6.1, 2.56, 10.02], "bonds_of_the_Hf_that_was_there_in_r2scan": "O at 1.91, O at 1.95, O at 1.98, O at 2.08, O at 2.15 Å", "the_host_cells_atoms_by_number_of_bonds_in_r2scan": {"Hf": {"5": 3, "6": 12, "7": 3}, "O": {"2": 36, "3": 36}, "Si": {"4": 18}}, "structure_before_relaxing_made_from_the_r2scan_host": {"lattice_angstrom": [[11.503, -0.005, 0.246], [-0.005, 11.708, -0.087], [0.246, -0.087, 11.244]], "positions_angstrom": {"Hf1": [4.73, 9.12, 5.4], "Hf2": [11.22, 11.03, 1.56], "Hf3": [3.26, 10.63, 8.06], "Hf4": [11.15, 4.14, 5.41], "Hf5": [0.31, 0.24, 9.45], "Hf6": [7.0, 9.18, 3.42], "Hf7": [7.96, 3.81, 1.02], "Hf8": [5.01, 0.48, 4.88], "Hf9": [8.44, 10.36, 5.98], "Hf10": [10.75, 2.57, 1.66], "Hf11": [3.76, 6.9, 3.51], "Hf12": [0.2, 5.58, 2.58], "Hf13": [6.19, 4.19, 4.73], "Hf14": [1.15, 3.53, 7.86], "Hf15": [9.31, 4.44, 9.1], "Hf16": [8.78, 1.14, 3.91], "Hf17": [2.84, 3.65, 4.81], "O18": [5.08, 11.12, 8.54], "O19": [7.39, 2.62, 5.31], "O20": [8.07, 10.08, 10.47], "O21": [9.92, 3.2, 11.4], "O22": [4.56, 1.51, 2.3], "O23": [4.51, 2.45, 4.93], "O24": [8.38, 10.76, 4.04], "O25": [1.13, 10.72, 4.95], "O26": [1.14, 11.14, 7.56], "O27": [5.47, 7.88, 3.83], "O28": [8.85, 7.53, 6.06], "O29": [4.18, 7.17, 1.52], "O30": [2.45, 2.82, 10.64], "O31": [10.13, 10.99, 9.15], "O32": [10.37, 10.15, 6.42], "O33": [10.85, 6.95, 7.58], "O34": [1.98, 6.53, 2.33], "O35": [0.61, 4.25, 0.92], "O36": [5.68, 4.45, 6.58], "O37": [0.27, 2.0, 8.65], "O38": [9.81, 2.66, 5.28], "O39": [4.0, 8.75, 7.37], "O40": [4.64, 1.43, 10.72], "O41": [2.02, 6.72, 7.61], "O42": [6.63, 2.12, 0.71], "O43": [2.31, 2.56, 3.18], "O44": [0.53, 8.11, 9.31], "O45": [8.84, 2.58, 2.45], "O46": [6.76, 9.24, 5.72], "O47": [8.51, 5.93, 8.13], "O48": [2.34, 0.88, 1.07], "O49": [6.34, 3.58, 2.67], "O50": [1.36, 5.11, 4.4], "O51": [9.48, 10.23, 1.32], "O52": [10.56, 0.79, 2.93], "O53": [6.78, 1.02, 3.3], "O54": [6.97, 9.44, 1.51], "O55": [10.72, 6.71, 1.57], "O56": [3.85, 10.98, 6.02], "O57": [3.78, 7.14, 5.62], "O58": [7.65, 5.52, 4.67], "O59": [10.01, 5.72, 10.44], "O60": [7.64, 3.94, 10.27], "O61": [2.98, 5.41, 11.24], "O62": [4.44, 6.16, 8.07], "O63": [8.8, 0.68, 6.1], "O64": [1.87, 8.01, 0.22], "O65": [6.29, 0.24, 6.39], "O66": [1.07, 8.8, 6.71], "O67": [2.98, 0.01, 3.55], "O68": [2.47, 0.39, 9.62], "O69": [3.12, 4.03, 7.05], "O70": [11.27, 0.98, 0.4], "O71": [0.74, 10.19, 10.8], "O72": [3.01, 9.03, 3.99], "O73": [6.84, 1.36, 8.74], "O74": [4.89, 3.74, 9.03], "O75": [7.73, 10.74, 7.99], "O76": [4.26, 5.01, 4.05], "O77": [1.16, 2.95, 5.82], "O78": [8.34, 5.67, 1.42], "O79": [8.46, 7.83, 3.58], "O80": [10.28, 5.95, 4.47], "O81": [1.17, 4.69, 9.47], "O82": [10.96, 4.36, 7.49], "O83": [5.42, 10.47, 3.91], "O84": [8.8, 7.98, 0.19], "O85": [8.98, 8.61, 8.41], "O86": [11.08, 3.72, 3.33], "O87": [8.7, 2.96, 7.78], "O88": [1.09, 10.15, 2.43], "O89": [2.82, 9.36, 9.46], "Si90": [2.98, 1.28, 2.51], "Si91": [8.6, 2.3, 6.36], "Si92": [3.53, 7.18, 7.22], "Si93": [1.56, 8.88, 10.3], "Si94": [0.46, 10.25, 6.33], "Si95": [6.07, 2.03, 2.23], "Si96": [6.41, 0.03, 7.99], "Si97": [2.75, 6.85, 0.89], "Si98": [9.26, 7.24, 7.6], "Si99": [3.07, 1.34, 10.81], "Si100": [0.71, 7.64, 7.78], "Si101": [1.84, 4.31, 10.87], "Si102": [9.43, 6.55, 0.59], "Si103": [4.55, 4.57, 7.71], "Si104": [8.79, 6.67, 4.64], "Si105": [8.82, 10.08, 9.07], "Si106": [8.27, 9.43, 0.6], "Si107": [2.06, 10.32, 3.7], "Y108": [6.1, 2.56, 10.02]}}, "gap_in_hse06_ev": 5.85, "gap_in_r2scan_ev": 4.68, "levels": [{"charges": "0/−1", "above_valence_edge_in_hse06_ev": 1.05, "below_conduction_edge_in_hse06_ev": 4.8, "above_valence_edge_in_r2scan_ev": 0.44, "notes_on_hse06": ["Here a carrier lies mainly on the film's atoms beyond the defect's first neighbours at charge 0, in a trap that the film has anyway or that the defect made."]}], "states_in_hse06": [{"charge": "0", "unpaired_electrons": 1, "carriers": "some trapped elsewhere in the film", "lowest_of_the_charges_tried_at_fermi_levels": "below 1.05 eV", "formation_energy_in_r2scan_ev": 2.71, "bonds_of_the_added_Y": "O at 2.07, O at 2.11, O at 2.23, O at 2.26, O at 2.35, O at 3.00 Å", "atoms_with_most_spin": [{"atom": "O59", "spin": 0.66, "from_the_added_atom_angstrom": 5.4, "bonds": "Si at 1.68, Hf at 2.15 Å"}, {"atom": "O47", "spin": 0.29, "from_the_added_atom_angstrom": 4.6, "bonds": "Si at 1.62, Hf at 2.04 Å"}], "other_minima": [{"uncorrected_energy_over_this_in_hse06_ev": 0.09, "unpaired_electrons": 1}, {"uncorrected_energy_over_this_in_hse06_ev": 0.76, "unpaired_electrons": 1, "carriers": "on or beside the defect"}], "unpaired_electrons_tried_in_either_method": [1], "starts": {"HSE06": 4, "r²SCAN": 9}, "largest_force_ev_per_angstrom": 0.025, "relaxed_positions_of_atoms_that_moved_over_0.15_angstrom": {"Hf3": [3.3, 10.78, 7.99], "Hf4": [11.09, 3.98, 5.47], "Hf8": [5.0, 0.42, 4.63], "Hf15": [9.57, 4.11, 9.35], "O18": [5.1, 11.6, 8.36], "O22": [4.58, 1.34, 2.37], "O28": [8.69, 6.96, 6.34], "O30": [2.51, 2.85, 10.79], "O33": [10.94, 7.07, 7.59], "O37": [0.07, 2.12, 8.73], "O38": [9.65, 2.62, 5.36], "O39": [4.11, 8.84, 7.41], "O41": [2.12, 6.83, 7.71], "O44": [0.62, 8.24, 9.33], "O46": [6.83, 9.12, 5.67], "O47": [8.87, 5.94, 8.76], "O54": [7.06, 9.31, 1.53], "O55": [10.6, 6.62, 1.7], "O58": [7.61, 5.36, 4.54], "O59": [10.24, 5.8, 10.5], "O60": [7.76, 3.82, 10.24], "O65": [6.37, -0.08, 6.05], "O68": [2.42, 0.55, 9.54], "O73": [7.08, 1.58, 7.88], "O74": [4.75, 3.71, 8.97], "O78": [8.19, 5.68, 1.26], "O79": [8.54, 7.77, 3.86], "O80": [10.26, 5.8, 4.56], "O82": [11.13, 4.44, 7.49], "O83": [5.44, 10.35, 3.82], "O87": [8.92, 3.11, 7.78], "O89": [2.89, 9.56, 9.46], "Si91": [8.37, 2.19, 6.59], "Si93": [1.66, 9.02, 10.3], "Si96": [6.47, 0.11, 7.64], "Si98": [9.35, 7.15, 7.79], "Si104": [8.75, 6.47, 4.78], "Y108": [6.13, 2.38, 9.77]}}, {"charge": "−1", "unpaired_electrons": 0, "lowest_of_the_charges_tried_at_fermi_levels": "above 1.05 eV", "formation_energy_in_r2scan_ev": 3.16, "correction_included_in_hse06_ev": 0.23, "bonds_of_the_added_Y": "O at 2.08, O at 2.09, O at 2.10, O at 2.24, O at 2.33 Å", "unpaired_electrons_tried_in_either_method": [0], "starts": {"HSE06": 1, "r²SCAN": 7}, "largest_force_ev_per_angstrom": 0.018, "relaxed_positions_of_atoms_that_moved_over_0.15_angstrom": {"Hf7": [7.84, 3.83, 1.12], "Hf15": [9.18, 4.43, 9.35], "O18": [5.09, 11.26, 8.45], "O19": [7.34, 2.68, 5.5], "O21": [9.77, 3.2, 11.35], "O22": [4.6, 1.33, 2.42], "O28": [8.86, 7.31, 6.13], "O30": [2.48, 2.75, 10.89], "O33": [10.75, 6.92, 7.85], "O39": [3.85, 8.8, 7.32], "O40": [4.61, 1.21, 10.84], "O44": [0.68, 8.22, 9.27], "O47": [8.41, 5.94, 8.34], "O48": [2.3, 0.72, 1.11], "O60": [7.54, 4.12, 10.42], "O65": [6.38, 0.08, 6.25], "O66": [0.85, 8.7, 6.6], "O69": [3.05, 4.15, 6.87], "O73": [6.81, 1.58, 8.38], "O74": [4.53, 3.76, 8.99], "O77": [1.19, 2.86, 5.7], "O81": [1.3, 4.53, 9.42], "O82": [11.12, 4.45, 7.31], "O85": [8.85, 8.65, 8.34], "O87": [8.91, 3.05, 7.84], "O89": [2.98, 9.49, 9.55], "Si96": [6.42, 0.16, 7.88], "Y108": [5.95, 2.59, 9.99]}}]}